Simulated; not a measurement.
{"formula": "InGaP2", "space_group": "P-4m2", "property": "pair of antisites", "of": {"defect": "Ga and In on each other's sites", "charge": 0}, "method": {"name": "r²SCAN supercell, relaxed in a fixed cell", "program": "dft", "known_error": "It wasn't checked against measurement; in seven tests a larger cell changed it by up to 0.34 eV, and may change it by more where the two atoms aren't neighbours or leave their sites."}, "notes": ["Two nearby atoms of unlike elements, from among Ga and In, were exchanged in a supercell of 64 atoms that repeats every 11.4 Å, and all atoms were relaxed in the fixed cell.", "Only the neutral defect was calculated, though in a crystal with a gap a charged one may cost less.", "The remaining notes are on the crystal's structure and ground state.", "The gap in r²SCAN is typically 20 to 30% too narrow, by our tests."], "caution": "The crystal's structure or ground state is in some doubt; see the notes after the results.", "values": {"energy_to_exchange_two_nearby_atoms_eV": -0.11}, "structure": {"cell": {"a": 4.002, "c": 5.718}, "sites": [["In", "1a", 0, 0, 0], ["Ga", "1c", 0.5, 0.5, 0.5], ["P", "2g", 0, 0.5, 0.2714]], "relaxed_in": "r²SCAN", "starting_structure": "an ordered model of a disordered alloy, made by putting other elements into a structure from the Materials Project or the Crystallography Open Database and relaxing it with the learned potential PET-OMat"}, "ground_state": {"method": "r²SCAN", "program": "dft", "energy_above_hull_meV_per_atom": 29, "magnetic_order": "none"}, "notes_on_the_results": {"notes": ["The pair is Ga–In (4.02 Å), whose exchange takes −0.11 eV. Since that is below zero, the crystal is lower with some atoms exchanged than in this order.", "The mean distance to the atoms that were nearest to each site goes from 2.39 to 2.55 Å with In on Ga's site (4 P) and from 2.53 to 2.38 Å with Ga on In's site (4 P).", "The crystal's gap in r²SCAN is 1.36 eV, and the swap leaves no level deep in it, and no free electrons or holes.", "A learned potential (PET-OMat) gave DFT its first guess, and found no other low minimum by pushing the atoms around this pair, leaving aside any in which it goes back.", "The remaining notes are on the crystal's structure and ground state.", "Another structure of this formula, one from Alexandria in space group I-42d, lies 17 meV per atom below the crystal."]}, "run_times": {"this_property": ["The learned potential PET-OMat, relaxations of a supercell with an antisite pair (64 atoms, 1 defect position): 21 s on 16 vCPUs (AMD EPYC).", "r²SCAN relaxation in a fixed cell, 2 runs (64 atoms, 4 k-points, 4 steps): 19 s each on 16 vCPUs (AMD EPYC).", "r²SCAN single point, 3 runs (64 atoms): from 25 s (4 k-points, spin-polarised) to 61 s (3×3×3 k-mesh) on 16 vCPUs (AMD EPYC), summing to 1.9 min.", "r²SCAN single point, 2 runs (4 atoms): 5 s (64 k-points) and 7 s (432 k-points) on 4 vCPUs (AMD EPYC).", "Together these used 47 vCPU-minutes.", "Its runs, timed or not, include those on the perfect crystal."]}}